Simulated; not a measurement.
{"material": "amorphous SiO₂/largely crystalline HfO₂ with an oxide layer of 75% Ge and 25% Pm", "family": "dipole layers between amorphous silica and largely crystalline hafnia", "design": {"dopant": "Ge", "codopant": "Pm", "share": 25}, "added_cations_1e14_per_cm2": {"Ge": 5.44, "Pm": 1.81}, "method": "Learned potentials made this structure. NEP89 quenched the two films, and PET-MAD relaxed them, and then, with every mass set to 25 u, melted the middle of the stack at 5000 K, held it at 3200 K for 4.5 ps, cooled it to 1400 K in 9 ps and then to 100 K, and relaxed it. r²SCAN in our DFT code at 500 eV (PAW, Γ point, dipole correction) then relaxed it for up to 12 steps, towards 0.12 eV/Å. Atoms tagged 0 stayed where the potentials put them, and those tagged 2 moved as one body. The undoped stacks' and crystalline oxides' values were calculated beforehand in our DFT code, with the same PAW files. A threshold shift is the vacuum step of a blank, which is the same stack with a layer of HfO₂, less this stack's. The learned potential is poor for open 4f shells, so it melted La in place of Pm, and only the DFT relaxation tells the two apart. There Pm is trivalent, with its 4f electrons held in the core, so their levels are left out of the gap.", "check_against_measurements": "This method missed its check: for six elements, differences between mean shifts were 0.32 V off, where 0.25 was allowed and predicting no change gives 0.44. That supports a large change's direction, and not its size. The other quantities are unchecked. No measured shift was compared for Ge. No measured shift was compared for Pm.", "limits": "There is no silicon channel, gate metal or fixed charge, and the layer was put at the interface by hand. The potentials have no explicit long-range electrostatics. PET-MAD's energies favour large dipoles more than r²SCAN's do, so it probably exaggerates differences between layers. The slab's free faces can set its gap. The melt's height is fixed by an assumed volume for each oxide, which the added thickness mostly repeats.", "note": "This is one small glass. Its step scatters from glass to glass by 0.6 to 1.2 V, depending on the layer, so only the mean of many is a prediction. A state's shares are as our DFT code divides it among the atoms, and another division would give other shares.", "caution": "Some of these results are doubtful; see the notes after them.", "zero_of_the_shifts": "The blank only adds HfO₂ to HfO₂, which should shift nothing, yet its vacuum step lies 0.26 ± 0.05 V from that of the stack with no layer, for an unknown cause. So the zero of these shifts is unsure by about that much, and those from the blank were mostly more negative than the measured ones. This layer's mean shift is negative from the blank and positive from the stack with no layer, so the calculation doesn't show which way it moves a threshold.", "threshold_shift_of_all_cells_V": {"mean": -0.128, "standard_error": 0.075, "cells": 126, "mean_from_the_stack_with_no_layer": 0.147}, "r2SCAN": {"vacuum_step_hafnia_less_silica_eV": -2.118, "slab_gap_eV": 3.962, "highest_filled_state_shares": {"Si": 0.0, "O": 0.95, "Hf": 0.03, "Pm": 0.01, "Ge": 0.01}, "lowest_empty_state_shares": {"Si": 0.01, "O": 0.56, "Hf": 0.24, "Pm": 0.04, "Ge": 0.15}, "threshold_shift_V": 0.61, "largest_force_left_eV_per_angstrom": 0.378, "dopants": {"Ge": {"effective_coordination_number": 4.08, "oxygen_bond_angstrom": 1.778, "share_of_its_oxygens_on_Si": 0.23, "share_of_its_oxygens_on_Hf": 0.73}, "Pm": {"effective_coordination_number": 4.82, "oxygen_bond_angstrom": 2.378, "share_of_its_oxygens_on_Si": 0.09, "share_of_its_oxygens_on_Hf": 0.91}}, "Si_O_Si_bridges": 41, "oxygens_on_one_Si": 14, "O_O_bonds": 0}, "structure_from_the_learned_potentials": {"cell_angstrom": [10.5, 10.5, 29.0], "elements": "Si O O O O O O Si O Si O O Si O Si Si O O O O O O O Si O Si Si Si O Si O O Si O Si O O O Si Si O O O O O O Si Si O O O O O O Si Si O O O O O Si Si O O O O Si O Si O Si O Hf Hf O Hf Hf Hf O O Hf Hf O O Hf Hf O Hf O O O O O O O Hf O Hf Hf O O O Hf O O O O O O Hf O O Hf O O O Hf O O O Hf O O O Hf O Hf O O O O O O O Hf Hf O Hf Hf O O O O O Pm O O Ge O O O Ge O Ge O Ge Pm Ge O O O Ge O O O O", "tags": "00010101010100010110011010101001110000010110100111100011001011001011111012222121222122121121212221111221221122111111122222211221112121211221211111111111111111111111111", "positions_angstrom": [[4.192, 7.309, 6.127], [10.113, 2.678, 6.803], [5.676, 0.878, 5.005], [4.213, 4.627, 11.951], [7.445, 2.252, 6.511], [4.225, 8.747, 17.884], [2.158, 2.069, 6.282], [4.616, 9.064, 11.464], [2.629, 6.923, 5.9], [4.229, 8.226, 19.434], [1.363, 6.406, 8.228], [2.37, 5.429, 10.436], [7.486, 5.762, 8.462], [6.693, 7.176, 8.349], [5.198, 10.013, 5.824], [8.255, 0.325, 9.632], [8.448, 8.192, 6.261], [7.684, 5.141, 9.915], [8.655, 6.743, 11.689], [10.499, 6.681, 5.86], [5.989, 3.708, 5.138], [5.328, 2.962, 13.835], [1.115, 7.686, 10.498], [3.377, 1.341, 7.078], [1.027, 7.324, 13.112], [1.363, 6.176, 6.6], [9.983, 10.474, 12.328], [5.959, 2.256, 5.888], [5.746, 8.315, 12.333], [1.162, 3.162, 6.964], [6.44, 9.789, 6.846], [10.492, 1.481, 12.7], [1.15, 6.238, 9.795], [9.183, 0.045, 10.924], [8.837, 1.728, 7.108], [5.156, 6.067, 5.768], [8.263, 9.516, 8.664], [6.666, 4.734, 7.508], [5.213, 7.354, 8.965], [1.423, 2.258, 12.582], [4.788, 8.552, 5.221], [3.857, 3.387, 9.669], [4.848, 5.933, 9.699], [4.737, 2.256, 6.988], [6.753, 0.595, 10.123], [1.644, 3.34, 8.519], [6.424, 5.077, 5.914], [6.056, 1.125, 11.471], [4.698, 0.194, 11.575], [3.699, 6.034, 16.935], [1.901, 8.344, 16.846], [8.926, 6.031, 7.778], [8.643, 1.626, 8.716], [3.774, 10.405, 6.494], [5.51, 3.841, 12.517], [8.944, 5.346, 10.922], [4.245, 7.67, 7.725], [7.83, 5.786, 5.413], [4.964, 8.597, 9.945], [1.404, 4.589, 6.277], [3.168, 8.518, 11.945], [1.569, 8.291, 11.925], [8.938, 6.659, 6.268], [8.978, 0.225, 6.496], [0.911, 3.727, 13.097], [2.813, 1.052, 8.575], [10.32, 5.406, 10.115], [2.553, 2.421, 9.517], [1.965, 2.166, 11.034], [3.854, 4.846, 10.392], [8.948, 4.034, 11.865], [8.029, 9.513, 7.054], [7.793, 4.164, 20.368], [9.628, 1.57, 23.568], [4.38, 9.403, 22.467], [0.881, 7.964, 23.991], [6.129, 1.568, 23.568], [9.658, 10.423, 19.365], [9.628, 6.819, 23.567], [4.758, 0.828, 15.241], [2.63, 8.287, 22.174], [7.878, 9.406, 22.47], [2.63, 6.816, 23.564], [1.614, 5.763, 15.29], [0.876, 5.524, 23.934], [0.879, 4.153, 22.465], [9.493, 3.306, 19.647], [7.874, 5.526, 23.94], [0.978, 7.896, 18.462], [5.58, 7.322, 19.6], [7.88, 2.718, 23.994], [5.078, 1.348, 17.835], [6.129, 3.039, 22.179], [7.174, 8.396, 16.785], [7.88, 7.967, 23.995], [4.378, 7.964, 23.993], [7.878, 4.156, 22.468], [3.694, 3.218, 16.097], [8.587, 9.011, 15.311], [6.364, 0.799, 19.925], [8.274, 1.566, 19.621], [2.629, 3.036, 22.173], [4.377, 2.715, 23.993], [5.593, 9.935, 16.574], [7.874, 0.277, 23.943], [9.617, 0.317, 21.983], [0.778, 3.109, 16.316], [2.832, 7.35, 19.556], [0.882, 2.715, 23.992], [2.625, 0.312, 21.982], [2.144, 4.609, 16.789], [2.698, 3.676, 18.553], [4.329, 4.705, 20.381], [7.033, 6.944, 12.775], [9.5, 8.493, 18.477], [9.224, 3.911, 17.887], [6.381, 9.932, 18.492], [0.88, 9.403, 22.466], [9.628, 8.291, 22.179], [6.124, 0.316, 21.983], [0.876, 0.274, 23.935], [4.379, 4.154, 22.466], [2.626, 5.562, 21.981], [4.826, 1.924, 20.308], [9.547, 5.396, 14.327], [6.129, 6.816, 23.567], [6.123, 5.565, 21.981], [6.191, 5.282, 19.782], [7.608, 6.185, 18.548], [7.647, 7.528, 14.474], [4.38, 0.273, 23.938], [6.632, 3.024, 16.179], [6.13, 8.289, 22.179], [4.312, 9.574, 20.318], [9.617, 5.566, 21.982], [6.862, 1.815, 14.49], [7.464, 8.159, 18.719], [9.629, 3.04, 22.179], [2.629, 1.567, 23.566], [2.452, 5.197, 19.831], [4.379, 5.522, 23.937], [2.193, 0.887, 16.571], [4.527, 8.562, 15.428], [0.419, 1.721, 18.952], [9.247, 9.818, 13.608], [7.96, 4.96, 16.466], [1.162, 5.902, 18.262], [9.909, 0.249, 17.186], [3.22, 1.64, 15.28], [0.893, 9.734, 12.07], [5.897, 2.749, 11.354], [6.968, 0.864, 12.768], [0.579, 1.566, 17.089], [8.59, 2.92, 14.438], [3.522, 7.7, 16.524], [5.712, 4.313, 18.107], [0.342, 6.626, 14.543], [2.891, 1.328, 19.721], [9.674, 3.839, 13.431], [0.901, 9.524, 19.912], [7.242, 0.133, 15.587], [2.502, 1.725, 13.695], [5.191, 2.961, 17.159], [6.527, 5.06, 12.899], [10.068, 7.694, 15.688], [7.965, 9.529, 20.311], [0.782, 4.155, 20.383]]}, "structure_after_r2SCAN": {"cell_angstrom": [10.5, 10.5, 29.0], "elements": "Si O O O O O O Si O Si O O Si O Si Si O O O O O O O Si O Si Si Si O Si O O Si O Si O O O Si Si O O O O O O Si Si O O O O O O Si Si O O O O O Si Si O O O O Si O Si O Si O Hf Hf O Hf Hf Hf O O Hf Hf O O Hf Hf O Hf O O O O O O O Hf O Hf Hf O O O Hf O O O O O O Hf O O Hf O O O Hf O O O Hf O O O Hf O Hf O O O O O O O Hf Hf O Hf Hf O O O O O Pm O O Ge O O O Ge O Ge O Ge Pm Ge O O O Ge O O O O", "tags": "00010101010100010110011010101001110000010110100111100011001011001011111012222121222122121121212221111221221122111111122222211221112121211221211111111111111111111111111", "positions_angstrom": [[4.192, 7.309, 6.127], [10.113, 2.678, 6.803], [5.676, 0.878, 5.005], [4.206, 4.558, 11.948], [7.445, 2.252, 6.511], [4.973, 8.82, 18.072], [2.158, 2.069, 6.282], [4.73, 9.11, 11.47], [2.629, 6.923, 5.9], [5.059, 8.271, 19.603], [1.363, 6.406, 8.228], [2.385, 5.39, 10.435], [7.486, 5.762, 8.462], [6.693, 7.176, 8.349], [5.198, 10.013, 5.824], [8.343, 0.319, 9.633], [8.448, 8.192, 6.261], [7.744, 5.159, 9.926], [8.737, 6.837, 11.67], [10.499, 6.681, 5.86], [5.989, 3.708, 5.138], [5.58, 3.142, 13.852], [1.246, 7.699, 10.457], [3.377, 1.341, 7.078], [1.242, 7.169, 13.018], [1.363, 6.176, 6.6], [10.149, 10.464, 12.256], [5.959, 2.256, 5.888], [5.899, 8.461, 12.366], [1.162, 3.162, 6.964], [6.44, 9.789, 6.846], [10.712, 1.407, 12.785], [1.192, 6.233, 9.793], [9.421, 0.128, 10.819], [8.837, 1.728, 7.108], [5.156, 6.067, 5.768], [8.263, 9.516, 8.664], [6.666, 4.734, 7.508], [5.213, 7.354, 8.965], [1.599, 2.263, 12.622], [4.788, 8.552, 5.221], [3.888, 3.394, 9.62], [4.854, 5.944, 9.722], [4.737, 2.256, 6.988], [6.876, 0.549, 10.219], [1.644, 3.34, 8.519], [6.424, 5.077, 5.914], [6.153, 1.163, 11.508], [4.791, 0.238, 11.606], [4.344, 6.175, 16.906], [2.538, 8.424, 17.154], [8.926, 6.031, 7.778], [8.643, 1.626, 8.716], [3.774, 10.405, 6.494], [5.596, 3.905, 12.455], [8.985, 5.41, 10.946], [4.245, 7.67, 7.725], [7.83, 5.786, 5.413], [5.032, 8.603, 9.956], [1.404, 4.589, 6.277], [3.316, 8.495, 11.966], [1.725, 8.245, 11.896], [8.938, 6.659, 6.268], [8.978, 0.225, 6.496], [1.05, 3.72, 13.152], [2.813, 1.052, 8.575], [10.356, 5.427, 10.138], [2.578, 2.429, 9.507], [2.034, 2.184, 11.039], [3.872, 4.828, 10.388], [9.036, 4.193, 12.021], [8.029, 9.513, 7.054], [8.752, 4.308, 20.532], [10.582, 1.635, 23.724], [5.334, 9.468, 22.623], [1.836, 8.029, 24.147], [7.083, 1.633, 23.724], [10.558, 10.5, 19.587], [10.582, 6.884, 23.723], [5.18, 0.953, 15.197], [3.584, 8.352, 22.33], [8.832, 9.471, 22.626], [3.584, 6.881, 23.72], [1.989, 5.989, 15.433], [1.83, 5.589, 24.09], [1.833, 4.218, 22.621], [10.416, 3.403, 19.788], [8.828, 5.591, 24.096], [1.735, 7.884, 18.781], [6.447, 7.429, 19.744], [8.834, 2.783, 24.15], [5.08, 1.386, 17.822], [7.084, 3.104, 22.335], [7.711, 8.564, 16.9], [8.835, 8.033, 24.151], [5.333, 8.03, 24.149], [8.832, 4.221, 22.624], [4.098, 3.373, 16.054], [8.738, 8.96, 15.127], [7.401, 0.921, 20.153], [9.302, 1.678, 19.962], [3.584, 3.101, 22.329], [5.331, 2.78, 24.149], [6.067, 10.236, 16.734], [8.828, 0.342, 24.099], [10.571, 0.382, 22.139], [1.394, 3.291, 16.637], [3.714, 7.327, 19.746], [1.836, 2.78, 24.148], [3.579, 0.377, 22.138], [2.724, 4.816, 16.784], [3.874, 3.802, 18.478], [5.293, 4.745, 20.548], [7.132, 7.034, 12.761], [10.319, 8.543, 18.702], [9.784, 3.784, 18.055], [7.181, 10.294, 18.571], [1.834, 9.468, 22.622], [10.582, 8.356, 22.335], [7.079, 0.381, 22.139], [1.83, 0.339, 24.092], [5.333, 4.219, 22.622], [3.58, 5.627, 22.137], [5.806, 1.98, 20.265], [9.912, 5.45, 14.575], [7.084, 6.882, 23.723], [7.077, 5.63, 22.137], [7.132, 5.379, 19.895], [8.401, 6.327, 18.574], [7.78, 7.385, 14.534], [5.334, 0.339, 24.094], [6.803, 2.932, 16.364], [7.084, 8.354, 22.335], [5.14, 9.615, 20.488], [10.571, 5.631, 22.138], [7.049, 1.926, 14.524], [8.233, 8.319, 18.732], [10.583, 3.106, 22.335], [3.584, 1.632, 23.722], [3.443, 5.21, 19.942], [5.333, 5.588, 24.093], [2.624, 0.944, 16.379], [5.04, 8.839, 15.589], [1.456, 1.788, 19.148], [9.252, 9.741, 13.374], [8.344, 4.651, 16.679], [1.983, 5.888, 18.479], [10.558, 0.466, 17.556], [3.663, 1.819, 15.196], [1.037, 9.67, 12.087], [5.957, 2.773, 11.329], [7.102, 1.0, 12.796], [1.298, 1.674, 17.272], [8.786, 3.108, 14.594], [4.164, 7.872, 16.686], [6.562, 4.368, 18.261], [0.678, 6.727, 14.594], [3.824, 1.193, 19.883], [9.864, 3.994, 13.534], [1.808, 9.554, 20.14], [7.62, 0.218, 15.55], [2.816, 1.871, 13.651], [5.389, 3.137, 17.498], [6.54, 5.208, 12.658], [10.453, 8.008, 15.508], [8.794, 9.631, 20.444], [1.808, 4.168, 20.511]]}, "notes_on_the_results": {"known_limit": "Where our DFT code holds a lanthanide's 4f shell in the core, it uses pslibrary's PAW files with an added f projector. That projector was set by agreement with VASP, so a repeat in VASP isn't wholly independent. "}, "run_times": ["melt and quench of 2 cells with the learned potential PET-MAD, 64 runs (167 atoms): 2,065 to 4,726 s each on 4 vCPUs (AMD EPYC, Intel Xeon).", "r²SCAN relaxation in our DFT code, 127 runs (167 atoms): 105 to 1,175 s each on 16 vCPUs (AMD EPYC, Intel Xeon).", "HSE06 single point in our DFT code, 4 runs (167 atoms): 451 to 855 s each on 16 vCPUs (AMD EPYC)."]}